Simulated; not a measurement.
{"formula": "K2Ge4O7", "space_group": "P-3m1", "property": "electric field gradients and quadrupole couplings", "method": {"name": "r²SCAN", "program": "dft", "known_error": "In our tests on 74 crystals, 83 quadrupole couplings of various elements lay typically 10% from the measured ones, and within 25% four times in five, though small ones can be far off."}, "notes": ["The gradients are for atoms at rest. Vzz is the tensor's principal value of largest size. A coupling is the size of eQVzz/h, for the isotope's tabulated quadrupole moment Q (Stone, IAEA, INDC(NDS)-0833, 2021). A site's number counts its element's sites in the structure's order.", "The remaining notes are on the crystal's structure and ground state.", "The gap in r²SCAN is typically 20 to 30% too narrow, by our tests."], "values": {"sites": {"K": {"Vzz_1e21_V_per_m2": 0.87, "asymmetry": 0.0, "Vzz_axis": "along c", "isotope": "39K", "quadrupole_coupling_size_MHz": 1.27, "highest_NQR_line_MHz": 0.636}, "Ge1": {"Vzz_1e21_V_per_m2": 5.48, "asymmetry": 0.0, "isotope": "73Ge", "quadrupole_coupling_size_MHz": 25.9, "highest_NQR_line_MHz": 4.32}, "Ge2": {"Vzz_1e21_V_per_m2": -17.1, "asymmetry": 0.0, "isotope": "73Ge", "quadrupole_coupling_size_MHz": 81.3, "highest_NQR_line_MHz": 13.5}, "O1": {"Vzz_1e21_V_per_m2": 14.5, "asymmetry": 0.0, "isotope": "17O", "quadrupole_coupling_size_MHz": 8.98, "highest_NQR_line_MHz": 2.69}, "O2": {"Vzz_1e21_V_per_m2": 9.65, "asymmetry": 0.54, "isotope": "17O", "quadrupole_coupling_size_MHz": 5.98, "highest_NQR_line_MHz": 1.71}}}, "structure": {"cell": {"a": 5.541, "c": 7.918}, "sites": [["K", "2d", "1/3", "2/3", 0.4045], ["Ge", "2c", 0, 0, 0.2188], ["Ge", "2d", "1/3", "2/3", 0.8473], ["O", "1a", 0, 0, 0], ["O", "6i", 0.1717, 0.8283, 0.7068]], "relaxed_in": "r²SCAN", "starting_structure": "a guess, made by putting other elements into another crystal's structure, and relaxing or resizing it with learned potentials"}, "ground_state": {"method": "r²SCAN", "program": "dft", "energy_above_hull_meV_per_atom": 0, "magnetic_order": "none"}, "run_times": {"this_property": ["r²SCAN single point with electric field gradients (13 atoms, 240 k-points): 17 s on 4 vCPUs (Intel Xeon)."]}}